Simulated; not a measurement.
{"formula": "NbCrMnGa", "space_group": "F-43m", "property": "Bader charges", "method": {"name": "r²SCAN, with Bader's analysis of the density", "program": "our DFT code", "known_error": "In our tests on over 100 crystals, our DFT code's and VASP's mean charges of an element differed by 0.01 e in the median, and by about 0.3 e at most, in perchlorates, where our DFT code's match a calculation with all the electrons."}, "notes": ["A Bader charge is not an oxidation state: in a salt it's usually smaller, and in an alloy it also counts how the atoms share the space.", "Our own script averages the atoms' charges, and gives any maximum of the density on a bond between two like atoms of a non-metal or metalloid to those atoms.", "Electrons between the atoms, as in an electride, count as an atom's unless the density has a maximum there.", "The remaining notes are on the crystal's structure and ground state.", "r²SCAN puts the magnetic metals Cr, Fe and Co too low in energy beside many of their compounds, so one that has been made can seem unstable, most of all where that element is among its competing phases.", "r²SCAN can give a metal moments that are too large, or that the real one lacks, and can choose the wrong order."], "values": {"mean_charges_e": {"Nb": 0.51, "Cr": 0.22, "Mn": -0.3, "Ga": -0.43}, "mean_basin_volumes_Å3": {"Nb": 15.0, "Cr": 12.2, "Mn": 13.3, "Ga": 14.7}}, "structure": {"cell": {"a": 6.044}, "sites": [["Nb", "4a", 0, 0, 0], ["Cr", "4c", 0.25, 0.25, 0.25], ["Mn", "4d", 0.75, 0.75, 0.75], ["Ga", "4b", 0.5, 0.5, 0.5]], "relaxed_in": "r²SCAN", "starting_structure": "a calculated one from the Open Quantum Materials Database"}, "ground_state": {"method": "r²SCAN", "program": "our DFT code", "energy_above_hull_meV_per_atom": 126, "magnetic_order": "ferrimagnetic"}, "run_times": {"this_property": ["Our DFT code, r²SCAN single point with Bader charges (4 atoms, 9×9×9 k-mesh, spin-polarised): 26 s on 4 vCPUs (AMD EPYC)."]}}